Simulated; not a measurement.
{"formula": "BaCeAlS4", "space_group": "P2_1/m", "property": "orbital make-up of the electronic states", "method": {"name": "r²SCAN+rVV10, with Löwdin's projections of the states", "program": "our DFT code", "known_error": "In our tests on 61 crystals, our DFT code and VASP agreed within 0.05 eV on a centre and 1 point on a share nine times in ten, but another choice of orbitals often changes a share by 10 to 60% of itself, and typically moves a centre by 0.1 eV, or by 0.3 for an early metal's d and 0.7 for a metal's p."}, "notes": ["Our DFT code projects the states on free atoms' orbitals, made orthogonal by Löwdin's method, and our own script averages over energy, so counts and shares are approximate.", "A shell's centre is the mean energy of the middle 80% of its filled states, over all its element's atoms, and its marks are the means around their 10% and 90% points. Its count includes its share of the bonds, so a formally empty shell has one too.", "Energies are from the valence-band top, and states are counted down to −12 eV, or −17 for Ba 5p, Ce 5d, Al 3p and S 3p. A shell may have gaps between its marks, so its centre is a mean and needn't be a level. Weight in a distant band can pull a mark far out, and the centre too.", "The shares of the highest filled and the lowest empty state are means over any states that are degenerate with them. Those within 0.3 eV can differ, since a flatter band nearby can outweigh that state.", "The rest of the states lies in shells that aren't named, such as most elements' outer s, or in no orbital, as between the atoms. Most metals' empty p shells aren't projected on, so their neighbours' counts and shares take in part of that weight.", "The empty d shell of Ba is projected on for the shares, and not for the counts.", "The d shells of Ba and Ce are wide enough to take in part of the neighbours' states, so their weight in the filled states can be too high.", "These states are calculated without spin–orbit coupling, which would split Ba 5p and Ce 4f.", "The remaining notes are on the crystal's structure and ground state.", "r²SCAN leaves the 4f electron of trivalent Ce at the Fermi level, which can make an insulator a metal. A partly filled 4f shell has several states in r²SCAN, and a calculation can end in one that is up to 0.1 eV per atom above the lowest.", "r²SCAN+rVV10 can choose the wrong magnetic order, or give one to a crystal that really has none."], "caution": "The crystal's structure or ground state is in some doubt; see the notes after the results.", "structure": {"cell": {"a": 6.617, "b": 6.629, "c": 8.496, "beta": 108}, "sites": [["Ba", "2e", 0.2355, 0.25, 0.4339], ["Ce", "2e", 0.2727, 0.25, 0.9467], ["Al", "2e", 0.7242, 0.25, 0.8142], ["S", "2e", 0.9197, 0.25, 0.643], ["S", "2e", 0.9227, 0.25, 0.0782], ["S", "4f", 0.4948, 0.5061, 0.7677]], "relaxed_in": "r²SCAN+rVV10", "starting_structure": "a calculated one from the Alexandria database"}, "values": {"filled_shells": {"Ba 5p": {"electrons_per_atom": 6.0, "centre_eV": -13.36, "lower_mark_eV": -14.0, "upper_mark_eV": -12.4}, "Ce 5d": {"electrons_per_atom": 1.7, "centre_eV": null, "lower_mark_eV": null, "upper_mark_eV": -2.2}, "Ce 4f": {"electrons_per_atom": 1.2, "centre_eV": -0.25, "lower_mark_eV": -2.4, "upper_mark_eV": 0.0}, "Al 3p": {"electrons_per_atom": 1.7, "centre_eV": null, "lower_mark_eV": null, "upper_mark_eV": -3.3}, "S 3p": {"electrons_per_atom": 4.9, "centre_eV": -3.05, "lower_mark_eV": -4.9, "upper_mark_eV": -1.9}}, "shares_within_0.3_eV_of_the_valence_band_top_percent": {"Ce 4f": 98, "S 3p": 1}, "shares_within_0.3_eV_of_the_conduction_band_bottom_percent": {"Ce 4f": 94, "Ce 5d": 2, "S 3p": 2, "Ba 5d": 1, "the rest": 1}, "shares_of_the_highest_filled_state_percent": {"Ce 4f": 97, "S 3p": 2}, "shares_of_the_lowest_empty_state_percent": {"Ce 4f": 95, "Ba 5d": 1, "S 3p": 1, "Ce 5d": 1, "the rest": 1}}, "ground_state": {"method": "r²SCAN+rVV10", "program": "our DFT code", "energy_above_hull_meV_per_atom": 11, "magnetic_order": "antiferromagnetic"}, "notes_on_the_results": {"notes": ["Part of Ce 5d lies far down, among the s bands, which pull its lower mark down to −12.7 eV, and can pull its centre too, which comes out at −4.33 eV, so neither is given as a value.", "Part of Al 3p lies far down, among the s bands, which pull its lower mark down to −13.4 eV, and can pull its centre too, which comes out at −7.45 eV, so neither is given as a value.", "The highest energy at which Ba 5p holds most of the states is −13.27 eV, with no empty range between that and the next filled states.", "The remaining notes are on the crystal's structure and ground state.", "Beside the open 4f shell of trivalent Ce, the gap in r²SCAN+rVV10 usually opens at the 4f levels, and one of this size was typically a third of HSE06's in our tests."]}, "run_times": {"this_property": ["Our DFT code, r²SCAN+rVV10 single point with density of states, 2 runs (28 atoms, 45 k-points, 324-point k-mesh for the density of states, spin-polarised): 13 to 23 min each on 16 vCPUs (Intel Xeon).", "Of these, the runs added for the analysis of the shells (methods run: r²SCAN+rVV10) used 3.5 vCPU-hours.", "Of these, the runs added for the analysis of the band edges (methods run: r²SCAN+rVV10) used 6.0 vCPU-hours.", "A calculation may also rest on runs that weren't added for it."]}}